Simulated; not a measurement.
{"formula": "Na3Pa2NpSe6", "space_group": "C2/m", "property": "band gap", "method": {"name": "HSE06, without phonons or spin–orbit coupling", "program": "our DFT code", "known_error": "We have no test on such magnets, and in our tests on four magnetic dioxides of actinides HSE06 missed the measured gap by 0.3 eV on average."}, "notes": ["The least direct gap is taken within one spin.", "HSE06 with spin–orbit coupling isn't set up here for magnets.", "Spin–orbit coupling, which is left out, splits a partly filled f shell, and may change this gap markedly.", "Coordinates of k are in the reciprocal axes of the conventional cell.", "The remaining notes are on the crystal's structure and ground state.", "Few compounds of Pa have been made, so a missing competing phase is likelier than usual.", "A partly filled 5f shell has several states in r²SCAN, and a calculation can end in one that is up to 0.1 eV per atom above the lowest, with another gap and another ranking of the magnetic orders.", "The ground state's moments on protactinium and neptunium are the spins alone, without the orbital moments that spin–orbit coupling brings. The real moments on protactinium and neptunium, and their order, may be quite different, or they may vanish.", "r²SCAN puts the filled 5f levels of protactinium and neptunium too high and the empty ones too low, which can close a gap, and then makes its magnetic order unreliable.", "r²SCAN+rVV10 can give a metal moments that are too large, or that the real one lacks, and can choose the wrong order."], "caution": "Some of these results are doubtful; see the notes after them.", "structure": {"cell": {"a": 18.498, "b": 4.089, "c": 8.517, "beta": 106.33}, "sites": [["Na", "2a", 0, 0, 0], ["Na", "4i", 0.3351, 0, 0.6564], ["Pa", "4i", 0.3242, 0, 0.1438], ["Np", "2c", 0, 0, 0.5], ["Se", "4i", 0.1654, 0, 0.6019], ["Se", "4i", 0.1628, 0, 0.0923], ["Se", "4i", 0.4911, 0, 0.2498]], "relaxed_in": "r²SCAN+rVV10", "starting_structure": "a calculated one from the Alexandria database"}, "values": {"band_gap_eV": 0.25, "gap_type": "between opposite spins", "valence_top_at": "zone-boundary point k = (1, 0, −0.5)", "conduction_bottom_at": "zone-boundary point k = (1, 0, 0)", "least_direct_gap_eV": 0.54, "least_direct_gap_at": "zone-boundary point k = (1, 0, 0)", "band_gap_with_spin_orbit_eV": null}, "ground_state": {"method": "r²SCAN+rVV10", "program": "our DFT code", "energy_above_hull_meV_per_atom": 20, "band_gap_eV": 0.0, "band_gap_with_spin_orbit_eV": 0.0, "magnetic_order": "ferromagnetic", "kind_of_order_is_decided_in_this_method": false}, "repeats": [{"of": "relaxation and ground state", "report": ["Where the record gives no value, any figure that this repeat has for it isn't a value either.", "VASP relaxed Na₃Pa₂NpSe₆ again in r²SCAN+rVV10, from our DFT code's structure but with its own starting spins, with VASP's own PAW files and energies of the elements. Our DFT code's values are in brackets.", "It has space group C2/m, with a = 18.483 Å (18.498 Å), b = 4.094 Å (4.089 Å), c = 8.495 Å (8.517 Å), β = 106.16° (106.33°), and no atom shifted by more than 0.010 Å within the cell.", "Formation energy: −1.596 eV per atom (−1.574).", "Volume: 25.73 Å³ per atom (25.76).", "Gap in r²SCAN+rVV10: 0.00 eV (0.00).", "Net moment: 0.00 μB per formula unit (8.00).", "Largest site moment: 3.68 μB (3.74).", "Magnetism: undecided, since the lowest states are too close to rank with confidence. One has a net moment of 8.0 μB per formula unit, and the results here are for another, which is antiferromagnetic, with no net moment. Spins are parallel out to 7.21 Å, and opposed in all of the Np–Pa pairs at 7.39 Å and in all at 7.42 Å. The moments within atomic spheres, whose radii are about 0.4 of each atom's shortest bond and so grow with it, are Pa ±1.33, Np ±3.68, Se1 ±0.03, Se3 ±0.04 μB.", "This is the lowest state found from 11 collinear starts (three more did not converge). On the structure relaxed from parallel spins, rougher runs with fewer k-points give the states these energies in meV per Pa or Np atom, by the share of pairs that are opposed: this order (none of Pa–Pa at 3.74 Å, none of Np–Pa at 4.29 Å and all at 7.39 Å), −3.8; parallel, 0; none of Pa–Pa at 3.74 Å, all of Np–Pa at 4.29 Å and none at 7.39 Å, +17.6; all of Pa–Pa at 3.74 Å, all of Np–Pa at 4.29 Å and none at 7.39 Å (1.0 μB on Pa), +154. With the full k-points, and relaxed only where that promised a gain, this state lies 3.7 meV per Pa or Np atom below parallel spins. Relaxing this order promised next to no gain, so its structure is the one to which the parallel start relaxed. The list leaves out further states, from +67 up.", "The gap in HSE06 hasn't been repeated, since VASP can't start from the orbitals that the ground state's state needed."], "run_times": {"this_calculation": ["The learned potential PET-OMat, finite-difference Hessian to precondition DFT's relaxation (12 atoms): 10 s on 4 vCPUs (AMD EPYC)."]}}], "notes_on_the_results": {"notes": ["The valence top is in the majority spin, and the conduction bottom in the other.", "HSE06's state is the lower of two that were found with the d or f orbitals filled differently, by 12 meV per atom.", "The remaining notes are on the crystal's structure and ground state.", "The magnetic order is undecided, since the lowest states are too close to rank with confidence."]}, "run_times": {"this_property": ["Our DFT code, HSE06 single point with band energies, 3 runs (12 atoms, 80 k-points, spin-polarised): from 20 min to 36 min (both of those: bands at 7 k-points) on 32 vCPUs (Intel Xeon), summing to 92 min.", "Our DFT code, PBEsol+U single point, 2 runs (12 atoms, 10 k-points, spin-polarised): 2.1 to 4.2 min each on 4 vCPUs (Intel Xeon).", "Our DFT code, PBEsol+U search for the lowest filling of the orbitals (12 atoms, 10 k-points, spin-polarised, light settings): 5.6 min on 4 vCPUs (Intel Xeon).", "Together these used 50 vCPU-hours."]}}